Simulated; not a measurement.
{"material": "amorphous Ta₆₂Al₂₇Ba₁₁ oxide", "nominal_atomic_percent": {"Al": 8.81, "Ba": 3.59, "O": 67.37, "Ta": 20.23}, "how_its_cells_were_made": "The learned potential PET-MAD-S 1.6 cooled 6 melts of about 103 atoms (starting temperature 4000 to 4400 K) at 88 to 96 K/ps, with its pressure corrected to DFT's, to 45% of their starting temperature, and then to 300 K in a few ps. VASP, in r²SCAN+rVV10 without spin, then relaxed each glass's atoms and volume at 0 K. Springs kept the hot anions from pairing. So fast a quench leaves more disorder than a real glass has, and the composition may really crystallise or unmix.", "cells": 6, "density": {"method": "The volume that VASP's r²SCAN+rVV10 gave after the learned potential's quench.", "known_error": "It was 4% from the measured density (root mean square) in 45 oxide glasses and dense films.", "g_per_cm3": 6.48}, "thermal_conductivity": {"method": "Calculated by the harmonic theory of Allen and Feldman, in r²SCAN+rVV10 without spin, by our plane-wave PAW DFT code. That relaxed each cell's atoms again at its volume, to 0.003 eV/Å, and found its force constants by perturbation theory, at 500 eV and Γ. They were interpolated to 4×4×4 wavevectors, with the long-ranged forces of the Born charges. A mode's diffusivity sums its couplings to the others by the heat flux, and we gave that sum's delta function a Gaussian's standard deviation of 1.1 meV, which is four spacings of the lower half of the modes. The modes have Bose–Einstein statistics, and the structure is frozen at every temperature. Anharmonicity, the long free paths of sound waves, any electrons' heat and a film's interfaces are left out.", "known_error": "It usually reads low, and it failed its check on films. For about 55 bulk oxide glasses at room temperature, it gave a median 0.8 of the measured value, and 0.65 to 1.1 for eight in ten. About a quarter of those were measured as diffusivities, which we multiplied by our own heat capacities. For 19 oxide and nitride films the median was 0.8 too, but that range was 0.5 to 1.6, and it predicted the changes between one laboratory's films no better than assuming none. In–Zn and In–Ga–Zn oxides read 0.45 to 0.75, and no oxide of Hf or Zr could be checked. Other temperatures are nearly unchecked, and the cold values can be much lower still, as Si₃N₄'s was at 100 K.", "numerical_tests": "In tests on three to fourteen oxide cells each, other k-points, a higher cutoff or HSE06 moved the value at 300 K by under 2%. Twice the atoms moved Al₂O₃'s by 2%, and SiO₂'s by −1 ± 8%. VASP's force constants, with our own sum, agreed within 3% in two cells.", "at_300_k_w_per_m_k": 0.619, "its_standard_error_over_the_cells": 0.01, "by_cell_at_300_k_w_per_m_k": {"1": 0.615, "2": 0.558, "3": 0.624, "4": 0.658, "5": 0.641, "6": 0.615}, "thermal_diffusivity_at_300_k_mm2_per_s": 0.288, "by_temperature_w_per_m_k": {"100 K": 0.321, "150 K": 0.432, "200 K": 0.513, "250 K": 0.573, "300 K": 0.619, "400 K": 0.679, "500 K": 0.715, "600 K": 0.737}}, "minimum_thermal_conductivity": {"method": "Cahill and Pohl's formula, for comparison, with the speeds of sound from Voigt's averages of VASP's r²SCAN+rVV10 elastic constants. For those a learned potential proposed how the ions follow a strain.", "known_error": "For about 75 oxides and nitrides, the value at 300 K was a median 1.0 times the measured one, and 0.7 to 1.6 for eight in ten. Such cells' Young's moduli average about a fifth under the measured ones, so the speeds are probably a tenth low.", "longitudinal_and_transverse_speeds_km_per_s": [4.22, 2.25], "at_300_k_w_per_m_k": 0.77, "at_high_temperature_w_per_m_k": 0.84}, "thermodynamics": {"method": "Our harmonic sums over the same r²SCAN+rVV10 modes of our DFT code, at constant volume.", "known_error": "They weren't checked against measurements. They leave out anharmonicity, expansion, the glass transition and the configurational entropy.", "heat_capacity_j_per_g_k": {"100 K": 0.142, "150 K": 0.208, "200 K": 0.259, "250 K": 0.3, "300 K": 0.331, "400 K": 0.373, "500 K": 0.398, "600 K": 0.414}, "vibrational_entropy_at_300_k_j_per_k_and_mole_of_atoms": 19.9, "zero_point_energy_mev_per_atom": 74.3}, "vibrations": {"method": "Our sums over the same harmonic r²SCAN+rVV10 modes and Allen–Feldman diffusivities of our DFT code, with the cells pooled. A participation ratio is 1 where all atoms share a mode's energy equally.", "known_error": "They weren't checked against measurements. In four cells of various glasses, VASP's wavenumbers agreed within about 5 cm⁻¹ (root mean square). So small a cell describes the lowest band poorly, and overstates a localised mode's participation ratio.", "columns": ["per cent of the modes", "their mean diffusivity in mm²/s", "per cent of the conductivity at 300 K", "their mean participation ratio at Γ", "per cent of the infrared intensity at Γ, by the Born charges of every cell"], "by_wavenumber_per_cm": {"0 to 100": [11.7, 0.452, 25.0, 0.2, 0.9], "100 to 200": [16.1, 0.299, 22.1, 0.31, 3.3], "200 to 300": [15.5, 0.297, 19.5, 0.39, 10.5], "300 to 400": [13.6, 0.268, 13.9, 0.35, 12.0], "400 to 500": [10.1, 0.177, 5.9, 0.25, 11.1], "500 to 600": [9.4, 0.172, 4.5, 0.2, 17.4], "600 to 700": [7.5, 0.215, 3.6, 0.18, 17.0], "700 to 800": [5.9, 0.248, 2.6, 0.18, 14.2], "800 to 900": [5.1, 0.275, 2.0, 0.17, 8.6], "900 to 1000": [4.3, 0.154, 0.7, 0.11, 4.0], "1000 to 1100": [0.8, 0.07, 0.1, 0.04, 0.9]}}, "dielectric_response": {"method": "Perturbation theory in r²SCAN+rVV10 by our DFT code, on a shifted 2×2×2 mesh, with the ions' part from the harmonic modes at Γ. One soft mode can dominate that part in a cell, so these are medians over every cell.", "known_error": "These weren't themselves checked against measurements. In 356 oxide cells both constants were a median 2% above those of a method in VASP, whose static constant erred by about 25% against measured oxides. That one was 1.6 to 1.8 times too high for five of nine films with much La or Zr, and only 0.4 to 0.6 of the four highest measured constants, those of Nb₂O₅, SrTa₂O₆, LaLuO₃ and a bismuth borate.", "electronic_dielectric_constant": 3.68, "static_dielectric_constant": 15.0, "mean_born_charges_e": {"Al": 3.16, "Ba": 2.88, "O": -2.21, "Ta": 5.44}}, "run_times": ["r²SCAN+rVV10 relaxation, perturbation theory with a field and Allen–Feldman sums in our DFT code, 6 runs (101 to 104 atoms): 592 to 743 s each on 16 vCPUs (AMD EPYC, Intel Xeon)."]}